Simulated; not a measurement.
{"formula": "BaCa2MgSi2O8", "space_group": "P-3", "property": "Seebeck coefficient against doping and temperature", "of": {"carriers": "holes"}, "method": {"name": "Boltzmann equation at a constant relaxation time, on r²SCAN's bands with spin–orbit coupling", "program": "The DFT code and BoltzTraP2 26.3.1"}, "notes": ["BoltzTraP2 interpolated the bands from 65 k-points that symmetry leaves distinct, and misses further points near the edges by about 3 meV.", "Each mass is that of one parabolic band with as many holes and the same conductivity or Seebeck coefficient.", "The values without an axis are for grains of all orientations side by side.", "While one sign of carrier conducts, the coefficient depends on how the relaxation time changes with energy, and not on its length. The second set of values has scattering in proportion to the density of states, which in doped crystals missed measurements by more, nearly always falling short, and sometimes had the wrong sign.", "Doping only moves the Fermi level in the static crystal's bands, which is crude at 10²¹ per cm³. Phonon drag and polarons are left out, and whether the crystal can be so doped or so heated isn't calculated.", "The remaining notes are on the crystal's structure and ground state.", "The gap in r²SCAN is typically 20 to 30% too narrow, by our tests."], "caution": "Some of these results are doubtful; see the notes after them.", "structure": {"cell": {"a": 5.425, "c": 6.8}, "sites": [["Ba", "1a", 0, 0, 0], ["Ca", "2d", "1/3", "2/3", 0.3407], ["Mg", "1b", 0, 0, 0.5], ["Si", "2d", "1/3", "2/3", 0.7727], ["O", "2d", "1/3", "2/3", 0.0085], ["O", "6g", 0.1163, 0.3544, 0.6752]], "relaxed_in": "r²SCAN", "starting_structure": "a measured one from the Crystallography Open Database"}, "values": {"net_doping_per_cm3": [1e+18, 1e+19, 1e+20, 1e+21], "seebeck_coefficient_microvolt_per_K": {"300 K": [778, 580, 383, 192], "600 K": [838, 640, 442, 244], "900 K": [872, 674, 475, 277]}, "seebeck_coefficient_with_scattering_by_density_of_states_microvolt_per_K": {"300 K": [708, 510, 316, 150], "600 K": [811, 612, 415, 222], "900 K": [855, 657, 459, 262]}, "seebeck_coefficient_by_axis_microvolt_per_K": {"a": {"300 K": [770, 572, 376, 190], "600 K": [854, 656, 458, 262], "900 K": [896, 698, 500, 302]}, "c": {"300 K": [782, 583, 386, 193], "600 K": [832, 633, 435, 235], "900 K": [859, 661, 462, 263]}}, "conductivity_over_relaxation_time_1e18_per_ohm_m_s": {"300 K": [0.0045, 0.045, 0.45, 4.1], "600 K": [0.0033, 0.033, 0.33, 3.2], "900 K": [0.0027, 0.027, 0.27, 2.6]}, "conductivity_over_relaxation_time_by_axis_1e18_per_ohm_m_s": {"a": {"300 K": [0.002, 0.02, 0.2, 1.8], "600 K": [0.0016, 0.016, 0.15, 1.5], "900 K": [0.0014, 0.014, 0.14, 1.4]}, "c": {"300 K": [0.0094, 0.094, 0.93, 8.7], "600 K": [0.0068, 0.068, 0.68, 6.5], "900 K": [0.0053, 0.053, 0.52, 5.0]}}, "fermi_level_below_the_valence_band_top_eV": {"300 K": [-0.17, -0.11, -0.05, 0.02], "600 K": [-0.4, -0.28, -0.16, -0.04], "900 K": [-0.65, -0.47, -0.29, -0.1]}, "conductivity_mass_in_electron_masses": {"300 K": [6.3, 6.3, 6.3, 6.8], "600 K": [8.5, 8.5, 8.5, 8.9], "900 K": [11, 11, 11, 11]}, "seebeck_mass_in_electron_masses": {"300 K": [9.1, 9.1, 9.1, 9.0], "600 K": [7.2, 7.2, 7.2, 7.0], "900 K": [6.2, 6.2, 6.2, 6.1]}, "highest_power_factor_over_relaxation_time_1e10_W_per_m_K2_s": {"300 K": 15, "600 K": 19, "900 K": 20}, "doping_at_that_power_factor_per_cm3": {"300 K": 1e+21, "600 K": 1e+21, "900 K": 1e+21}, "seebeck_coefficient_at_that_power_factor_microvolt_per_K": {"300 K": 192, "600 K": 244, "900 K": 277}, "gap_of_these_bands_eV": 6.01}, "ground_state": {"method": "r²SCAN", "program": "dft", "energy_above_hull_meV_per_atom": 0, "magnetic_order": "none"}, "notes_on_the_results": {"notes": ["The holes are so heavy that they may hop rather than move in bands, which the calculation assumes.", "The bands have a gap of 6.01 eV, against a gap of 6.01 eV without spin–orbit coupling.", "Within 0.3 eV of their top, the valence bands have maxima at a point near k = (0.33, 0.33, 0.05) (2 valleys), at Γ (one valley, 0.11 eV lower), at M (3 valleys, 0.18 eV lower) and at a point near k = (0.07, 0.2, 0.17) (6 valleys, 0.27 eV lower). Here k is in the reciprocal axes of the conventional cell. Valleys with a barrier of under 15 meV between them count as one.", "The highest power factor is sought among the dopings of 10¹⁷ to 10²¹ per cm³ that give the coefficient the carriers' own sign, and leave the Fermi level within 0.5 eV of the gap. At 300, 600 and 900 K it is still rising at one of those limits.", "The remaining notes are on the crystal's structure and ground state.", "Learned potentials relaxed some other structures of this formula and put them higher, and DFT didn't calculate them, so one may still be lower."], "on_the_method": {"known_error": "In our only tests with gaps over 1 eV in r²SCAN, on three oxides and TiCoSb, whose gaps reach 2.2 eV, it fell short of all 14 measured coefficients, typically by a third."}}, "run_times": {"this_property": ["r²SCAN+SOC single point with band energies, 3 runs (14 atoms, 72 k-points): from 10 s (bands at 4 k-points) to 19 s (bands at 52 k-points) on 16 vCPUs (AMD EPYC), summing to 46 s.", "BoltzTraP2, band interpolation and Boltzmann transport (14 atoms, 14 bands, 65 irreducible k-points): 6 s on 4 vCPUs (AMD EPYC).", "BoltzTraP2, band interpolation and search for valleys (14 atoms, 14 bands, 65 irreducible k-points): 2 s on 4 vCPUs (AMD EPYC).", "Together these used 13 vCPU-minutes."]}}